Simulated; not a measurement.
{"formula": "C14H9Cl2N3O3S", "space_group": "P-1", "property": "band gap", "method": {"name": "HSE06, without phonons or spin–orbit coupling, but for the values that name the coupling", "program": "dft", "known_error": ""}, "notes": ["HSE06's band edges were sought on its k-mesh, at points where the ground state's bands lie at or near their edges, and where its own levels pointed to a narrower gap. So a place that symmetry doesn't fix is usually taken from those bands, and is only rough.", "Coordinates of k are in the reciprocal axes of the conventional cell."], "values": {"band_gap_eV": 2.49, "gap_type": "indirect", "valence_top_at": "Γ", "conduction_bottom_at": "zone-boundary point k = (0.5, 0, 0)", "least_direct_gap_eV": 2.55, "least_direct_gap_at": "near k = (0.11, 0.33, 0)", "band_gap_with_spin_orbit_eV": 2.48}, "structure": {"cell": {"a": 6.866, "b": 8.085, "c": 13.775, "alpha": 73.75, "beta": 81.89, "gamma": 77.64}, "sites": [["C", "2i", 0.008, 0.2338, 0.0371], ["C", "2i", 0.0627, 0.6769, 0.1392], ["C", "2i", 0.103, 0.4052, 0.8358], ["C", "2i", 0.1092, 0.7615, 0.0389], ["C", "2i", 0.1454, 0.4599, 0.6492], ["C", "2i", 0.1727, 0.3165, 0.0113], ["C", "2i", 0.2202, 0.4021, 0.9114], ["C", "2i", 0.2437, 0.7442, 0.5515], ["C", "2i", 0.3051, 0.0192, 0.431], ["C", "2i", 0.3068, 0.8411, 0.4471], ["C", "2i", 0.3686, 0.112, 0.3351], ["C", "2i", 0.3731, 0.761, 0.3675], ["C", "2i", 0.4359, 0.0347, 0.2553], ["C", "2i", 0.4376, 0.8575, 0.2725], ["H", "2i", 0.1567, 0.6728, 0.1966], ["H", "2i", 0.1942, 0.6197, 0.7276], ["H", "2i", 0.1876, 0.5483, 0.4971], ["H", "2i", 0.2616, 0.3158, 0.0705], ["H", "2i", 0.2564, 0.0834, 0.4918], ["H", "2i", 0.3478, 0.4676, 0.8915], ["H", "2i", 0.3798, 0.622, 0.3787], ["H", "2i", 0.4898, 0.1116, 0.1828], ["H", "2i", 0.4919, 0.7934, 0.212], ["O", "2i", 0.2327, 0.8069, 0.6242], ["O", "2i", 0.3243, 0.3605, 0.3916], ["O", "2i", 0.4184, 0.3819, 0.2325], ["N", "2i", 0.1506, 0.5024, 0.7362], ["N", "2i", 0.2018, 0.5809, 0.5614], ["N", "2i", 0.3701, 0.2972, 0.3183], ["S", "2i", 0.0868, 0.277, 0.6381], ["Cl", "2i", 0.0504, 0.8705, 0.8382], ["Cl", "2i", 0.3212, 0.8555, 0.0097]], "relaxed_in": "r²SCAN+rVV10", "starting_structure": "a measured one from the Crystallography Open Database"}, "ground_state": {"method": "r²SCAN+rVV10", "program": "dft", "energy_above_hull_meV_per_atom": 369, "band_gap_eV": 1.68, "magnetic_order": "none"}, "notes_on_the_results": {"notes": ["The gap with spin–orbit coupling is HSE06's, less the 0.01 eV that the coupling takes from the gap in r²SCAN on this structure.", "The remaining notes are on the crystal's structure and ground state.", "Its volume ends 6% smaller than in the measured structure from which it began. The calculation leaves out thermal and zero-point expansion."]}, "run_times": {"this_property": ["HSE06 single point with band energies (64 atoms, 12 k-points, bands at 11 k-points): 59 s on 32 vCPUs (Intel Xeon).", "r²SCAN single point, 2 runs (64 atoms): 8 s (18 k-points) and 56 s (64 k-points) on 16 vCPUs.", "r²SCAN single point with band energies, 2 runs (64 atoms, 18 k-points): 29 s (bands at 95 k-points) and 31 s (bands at 90 k-points) on 16 vCPUs (AMD EPYC).", "r²SCAN+SOC single point with band energies (64 atoms, 18 k-points, with a search for the band edges over many further k-points): 26 s on 16 vCPUs (AMD EPYC).", "Together these used 71 vCPU-minutes.", "Of these, the runs added for a study of the band edges with spin–orbit coupling (methods run: r²SCAN, r²SCAN+SOC) used 40 vCPU-minutes.", "A calculation may also rest on runs that weren't added for it."]}}